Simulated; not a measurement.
{"material": "amorphous SiO₂/largely crystalline HfO₂ with an oxide layer of 50% Gd and 50% La", "family": "dipole layers between amorphous silica and largely crystalline hafnia", "design": {"dopant": "La", "codopant": "Gd", "share": 50}, "added_cations_1e14_per_cm2": {"Gd": 3.63, "La": 3.63}, "method": "Learned potentials made this structure. NEP89 quenched the two films, and PET-MAD relaxed them, and then, with every mass set to 25 u, melted the middle of the stack at 5000 K, held it at 3200 K for 4.5 ps, cooled it to 1400 K in 9 ps and then to 100 K, and relaxed it. r²SCAN in VASP at 420 eV (PAW, Γ point, dipole correction) then relaxed it for up to 12 steps, towards 0.12 eV/Å. Atoms tagged 0 stayed where the potentials put them, and those tagged 2 moved as one body. A threshold shift is the vacuum step of a blank, which is the same stack with a layer of HfO₂, less this stack's. The learned potential is poor for open 4f shells, so it melted Y in place of Gd, and only the DFT relaxation tells the two apart. There Gd is trivalent, with its 4f electrons held in the core, so their levels are left out of the gap. Our DFT code has no PAW file of Eu, Gd or Yb with 4f in the core, so VASP calculated these cells. The undoped ones are our DFT code's.", "check_against_measurements": "This method missed its check: for six elements, differences between mean shifts were 0.32 V off, where 0.25 was allowed and predicting no change gives 0.44. That supports a large change's direction, and not its size. The other quantities are unchecked. Measured with Gd alone, in other stacks: about −0.35 V from a cap of unknown dose, though +0.11 V without the gate's silicon overlayer (Caraveo-Frescas et al., Applied Physics Letters, 2012).", "limits": "There is no silicon channel, gate metal or fixed charge, and the layer was put at the interface by hand. The potentials have no explicit long-range electrostatics. PET-MAD's energies favour large dipoles more than r²SCAN's do, so it probably exaggerates differences between layers. The slab's free faces can set its gap. The melt's height is fixed by an assumed volume for each oxide, which the added thickness mostly repeats.", "note": "This is one small glass. Its step scatters from glass to glass by 0.6 to 1.2 V, depending on the layer, so only the mean of many is a prediction. A state's shares are of its weight inside VASP's PAW spheres, and another division would give other shares.", "zero_of_the_shifts": "The blank only adds HfO₂ to HfO₂, which should shift nothing, yet its vacuum step lies 0.26 ± 0.05 V from that of the stack with no layer, for an unknown cause. So the zero of these shifts is unsure by about that much, and those from the blank were mostly more negative than the measured ones.", "threshold_shift_of_all_cells_V": {"mean": -0.617, "standard_error": 0.077, "cells": 128, "mean_from_the_stack_with_no_layer": -0.352}, "r2SCAN": {"vacuum_step_hafnia_less_silica_eV": -0.371, "slab_gap_eV": 4.37, "highest_filled_state_shares": {"O": 0.92, "Si": 0.0, "Hf": 0.06, "La": 0.0, "Gd": 0.01}, "lowest_empty_state_shares": {"O": 0.14, "Si": 0.0, "Hf": 0.84, "La": 0.01, "Gd": 0.01}, "threshold_shift_V": -1.153, "largest_force_left_eV_per_angstrom": 0.068, "dopants": {"Gd": {"effective_coordination_number": 5.63, "oxygen_bond_angstrom": 2.29, "share_of_its_oxygens_on_Si": 0.23, "share_of_its_oxygens_on_Hf": 0.86}, "La": {"effective_coordination_number": 5.63, "oxygen_bond_angstrom": 2.434, "share_of_its_oxygens_on_Si": 0.54, "share_of_its_oxygens_on_Hf": 0.67}}, "Si_O_Si_bridges": 42, "oxygens_on_one_Si": 12, "O_O_bonds": 0}, "structure_from_the_learned_potentials": {"cell_angstrom": [10.5, 10.5, 29.0], "elements": "O Si Si O O O Si O O O O Si O Si Si O Si Si O O O Si Si O O O O O O O O O Si O O O Si Si O O O Si O O O O Si O Si O Si O O O O Si O O Si Si O O Si Si O O Si O Si O O O Hf O O Hf O O Hf O O O Hf Hf Hf O O Hf O O Hf O O Hf O O O Hf O O O O O O Hf Hf O O O O O O O O O O O Hf Hf O O O O O O Hf Hf O O Hf O O Hf Hf Hf O O O O Hf O Hf Hf Hf La O La O Gd O O La Gd O O Gd Gd O O O O O La O", "tags": "11011110011110101111101110110111100101000000001100000110011111001001000012212211222112212211122211111112211121121222122111212212221122222111122111111111111111111111", "positions_angstrom": [[1.433, 2.572, 9.697], [1.614, 8.005, 9.351], [0.545, 3.571, 8.79], [10.031, 10.055, 13.362], [10.422, 4.639, 9.805], [9.655, 10.054, 16.634], [0.706, 4.715, 12.56], [4.433, 6.752, 5.203], [5.133, 9.379, 5.699], [5.392, 1.763, 10.225], [4.845, 5.504, 9.436], [9.971, 6.057, 10.404], [7.783, 0.399, 12.831], [8.955, 9.348, 6.839], [4.863, 9.11, 11.62], [5.259, 4.156, 5.259], [0.721, 9.342, 14.22], [8.69, 9.63, 12.464], [3.0, 3.815, 17.35], [0.244, 3.096, 12.15], [7.07, 2.677, 12.22], [8.358, 6.497, 8.093], [2.179, 9.886, 11.769], [4.771, 3.623, 11.897], [9.786, 1.415, 10.338], [4.256, 7.725, 7.64], [8.594, 6.465, 9.691], [9.917, 5.689, 11.997], [6.817, 6.023, 8.017], [3.726, 10.294, 11.947], [8.165, 8.23, 13.062], [5.692, 9.415, 12.972], [5.919, 0.462, 9.405], [9.848, 2.943, 7.815], [9.446, 10.3, 8.053], [1.73, 8.899, 12.997], [4.066, 5.213, 5.637], [0.662, 1.968, 10.99], [5.896, 3.523, 7.669], [5.955, 1.586, 5.744], [10.474, 4.151, 5.526], [6.244, 3.152, 6.123], [1.408, 8.662, 7.876], [2.59, 8.597, 5.636], [10.284, 9.016, 5.914], [8.441, 7.936, 7.413], [6.023, 3.06, 11.066], [9.027, 9.56, 10.828], [6.064, 0.06, 6.357], [7.864, 3.404, 5.937], [1.165, 8.214, 6.343], [2.559, 4.74, 5.189], [1.379, 4.453, 7.692], [7.505, 0.693, 9.365], [1.432, 0.822, 11.781], [1.242, 4.994, 6.141], [0.971, 6.608, 6.172], [2.578, 6.718, 9.278], [9.55, 8.481, 16.449], [8.987, 0.174, 9.611], [4.328, 7.632, 11.586], [6.817, 4.038, 10.016], [9.262, 3.897, 6.601], [3.867, 6.323, 8.43], [2.038, 9.225, 10.311], [5.434, 0.229, 7.857], [4.122, 8.143, 6.042], [0.345, 7.358, 10.089], [6.134, 4.733, 8.73], [9.126, 5.378, 7.243], [7.634, 10.082, 6.2], [3.843, 5.244, 7.236], [1.916, 0.198, 19.609], [5.559, 7.627, 21.994], [5.558, 10.35, 21.801], [0.417, 1.271, 16.396], [9.058, 7.626, 21.993], [7.31, 5.14, 23.755], [1.603, 4.777, 16.087], [7.429, 1.681, 20.136], [9.061, 10.35, 21.801], [0.308, 2.7, 23.805], [9.058, 3.848, 23.382], [8.388, 3.562, 16.492], [9.348, 2.633, 19.712], [3.807, 5.141, 23.756], [9.056, 2.376, 21.993], [6.525, 8.539, 14.572], [3.808, 7.949, 23.808], [7.308, 2.699, 23.811], [9.129, 8.535, 19.817], [0.232, 6.78, 20.236], [4.877, 8.118, 15.681], [9.06, 9.097, 23.384], [0.309, 7.949, 23.807], [0.309, 10.391, 23.758], [4.977, 6.284, 17.865], [4.665, 2.799, 16.698], [9.439, 2.016, 17.81], [5.204, 0.857, 17.977], [6.734, 2.519, 16.85], [8.21, 4.105, 18.77], [1.472, 10.372, 15.194], [0.307, 5.141, 23.756], [2.059, 3.847, 23.382], [5.062, 6.019, 15.899], [3.431, 6.366, 20.159], [0.12, 8.104, 15.171], [7.308, 10.39, 23.758], [3.004, 9.116, 18.79], [0.573, 9.18, 19.728], [9.06, 5.1, 21.798], [3.61, 1.397, 20.185], [2.059, 10.35, 21.801], [5.559, 5.101, 21.8], [5.559, 2.376, 21.995], [6.409, 10.374, 15.412], [5.559, 3.847, 23.382], [7.308, 6.512, 22.282], [5.204, 3.665, 18.989], [1.853, 0.908, 17.764], [5.062, 4.047, 15.282], [2.059, 2.375, 21.993], [7.971, 9.699, 18.909], [3.808, 2.7, 23.808], [3.808, 1.26, 22.284], [5.505, 1.835, 19.642], [7.309, 7.949, 23.81], [2.058, 5.101, 21.799], [2.059, 9.097, 23.383], [1.651, 6.018, 18.052], [10.009, 4.988, 16.535], [0.308, 6.511, 22.281], [5.559, 9.097, 23.384], [0.307, 1.261, 22.283], [2.058, 7.627, 21.991], [3.808, 10.391, 23.759], [9.061, 1.79, 15.429], [6.251, 6.493, 14.238], [1.995, 7.489, 19.411], [0.292, 1.293, 20.212], [7.308, 1.261, 22.284], [3.808, 6.512, 22.282], [6.49, 5.415, 18.74], [3.756, 9.916, 16.638], [7.732, 6.732, 19.768], [4.088, 5.634, 12.684], [8.195, 4.008, 14.508], [8.876, 2.268, 13.356], [9.764, 7.744, 17.867], [5.583, 9.621, 10.256], [8.791, 6.125, 14.33], [7.619, 0.48, 17.16], [1.188, 2.889, 15.654], [8.118, 8.038, 15.836], [9.834, 5.623, 18.652], [2.602, 4.374, 19.479], [0.574, 4.998, 14.119], [3.12, 5.821, 15.176], [4.091, 1.404, 15.43], [0.402, 3.905, 19.525], [7.113, 5.334, 16.825], [5.498, 1.264, 13.595], [2.057, 5.064, 11.858]]}, "structure_after_r2SCAN": {"cell_angstrom": [10.5, 10.5, 29.0], "elements": "O Si Si O O O Si O O O O Si O Si Si O Si Si O O O Si Si O O O O O O O O O Si O O O Si Si O O O Si O O O O Si O Si O Si O O O O Si O O Si Si O O Si Si O O Si O Si O O O Hf O O Hf O O Hf O O O Hf Hf Hf O O Hf O O Hf O O Hf O O O Hf O O O O O O Hf Hf O O O O O O O O O O O Hf Hf O O O O O O Hf Hf O O Hf O O Hf Hf Hf O O O O Hf O Hf Hf Hf La O La O Gd O O La Gd O O Gd Gd O O O O O La O", "tags": "11011110011110101111101110110111100101000000001100000110011111001001000012212211222112212211122211111112211121121222122111212212221122222111122111111111111111111111", "positions_angstrom": [[1.444, 2.531, 9.636], [1.611, 7.987, 9.337], [0.545, 3.571, 8.79], [10.065, 9.865, 13.187], [10.414, 4.63, 9.791], [9.805, 9.851, 16.52], [0.77, 4.659, 12.473], [4.433, 6.752, 5.203], [5.133, 9.379, 5.699], [5.353, 1.735, 10.161], [4.846, 5.499, 9.43], [9.979, 6.048, 10.405], [7.764, 0.172, 12.749], [8.955, 9.348, 6.839], [4.908, 8.979, 11.481], [5.259, 4.156, 5.259], [0.759, 9.162, 14.052], [8.689, 9.424, 12.354], [3.071, 3.542, 17.106], [0.333, 3.051, 12.077], [7.084, 2.482, 12.11], [8.358, 6.497, 8.093], [2.26, 9.834, 11.694], [4.804, 3.574, 11.858], [9.839, 1.308, 10.401], [4.256, 7.725, 7.64], [8.604, 6.461, 9.689], [9.95, 5.627, 11.981], [6.817, 6.023, 8.017], [3.818, 10.206, 11.856], [8.202, 8.013, 12.939], [5.695, 9.122, 12.871], [5.956, 0.455, 9.384], [9.848, 2.943, 7.815], [9.446, 10.3, 8.053], [1.803, 8.766, 12.844], [4.066, 5.213, 5.637], [0.746, 1.907, 10.953], [5.896, 3.523, 7.669], [5.955, 1.586, 5.744], [10.474, 4.151, 5.526], [6.244, 3.152, 6.123], [1.408, 8.662, 7.876], [2.59, 8.597, 5.636], [10.284, 9.016, 5.914], [8.441, 7.936, 7.413], [6.032, 2.992, 11.02], [8.98, 9.438, 10.71], [6.064, 0.06, 6.357], [7.864, 3.404, 5.937], [1.165, 8.214, 6.343], [2.559, 4.74, 5.189], [1.379, 4.453, 7.692], [7.535, 0.757, 9.354], [1.538, 0.786, 11.76], [1.242, 4.994, 6.141], [0.971, 6.608, 6.172], [2.528, 6.674, 9.204], [9.654, 8.29, 16.306], [8.987, 0.142, 9.602], [4.274, 7.556, 11.296], [6.822, 4.015, 10.002], [9.262, 3.897, 6.601], [3.867, 6.323, 8.43], [2.076, 9.245, 10.216], [5.434, 0.229, 7.857], [4.122, 8.143, 6.042], [0.361, 7.353, 10.122], [6.134, 4.733, 8.73], [9.126, 5.378, 7.243], [7.634, 10.082, 6.2], [3.843, 5.244, 7.236], [2.0, -0.085, 19.383], [5.654, 7.315, 21.743], [5.653, 10.038, 21.55], [0.515, 1.074, 16.224], [9.153, 7.314, 21.742], [7.405, 4.828, 23.504], [1.685, 4.557, 15.908], [7.52, 1.36, 19.898], [9.156, 10.038, 21.55], [0.403, 2.387, 23.554], [9.153, 3.535, 23.131], [8.48, 3.274, 16.311], [9.434, 2.353, 19.514], [3.902, 4.829, 23.505], [9.152, 2.064, 21.742], [6.58, 8.308, 14.451], [3.903, 7.637, 23.557], [7.403, 2.387, 23.56], [9.243, 8.272, 19.65], [0.334, 6.515, 20.016], [4.957, 7.831, 15.564], [9.155, 8.784, 23.133], [0.404, 7.636, 23.556], [0.404, 10.079, 23.507], [5.029, 5.895, 17.706], [4.753, 2.552, 16.551], [9.547, 1.794, 17.606], [5.274, 0.597, 17.765], [6.824, 2.274, 16.685], [8.244, 3.789, 18.616], [1.523, 10.2, 15.003], [0.402, 4.829, 23.505], [2.154, 3.534, 23.131], [5.164, 5.734, 15.752], [3.506, 6.108, 19.932], [0.182, 7.915, 14.994], [7.403, 10.077, 23.507], [3.051, 8.844, 18.531], [0.669, 8.902, 19.528], [9.155, 4.788, 21.547], [3.701, 1.074, 19.958], [2.154, 10.037, 21.55], [5.654, 4.789, 21.548], [5.654, 2.064, 21.744], [6.375, 10.128, 15.267], [5.654, 3.535, 23.132], [7.403, 6.2, 22.031], [5.261, 3.338, 18.782], [1.937, 0.68, 17.568], [5.198, 3.789, 15.155], [2.154, 2.063, 21.742], [8.043, 9.358, 18.726], [3.904, 2.388, 23.557], [3.903, 0.948, 22.033], [5.594, 1.524, 19.443], [7.404, 7.636, 23.558], [2.153, 4.788, 21.548], [2.154, 8.784, 23.132], [1.731, 5.742, 17.819], [10.063, 4.717, 16.35], [0.403, 6.199, 22.03], [5.654, 8.785, 23.133], [0.402, 0.948, 22.032], [2.153, 7.315, 21.74], [3.903, 10.078, 23.508], [9.103, 1.509, 15.26], [6.342, 6.27, 14.105], [2.07, 7.216, 19.176], [0.372, 0.997, 19.976], [7.403, 0.949, 22.033], [3.903, 6.2, 22.03], [6.573, 5.103, 18.573], [3.847, 9.676, 16.432], [7.796, 6.413, 19.598], [4.124, 5.597, 12.546], [8.304, 3.767, 14.347], [8.961, 2.043, 13.181], [9.89, 7.498, 17.683], [5.706, 9.58, 10.203], [8.835, 5.91, 14.29], [7.688, 0.2, 16.982], [1.208, 2.691, 15.422], [8.184, 7.92, 15.718], [9.859, 5.35, 18.466], [2.711, 4.08, 19.26], [0.689, 4.926, 14.031], [3.236, 5.561, 14.989], [4.142, 1.196, 15.267], [0.473, 3.618, 19.324], [7.247, 5.108, 16.672], [5.538, 1.058, 13.467], [2.087, 5.036, 11.723]]}, "run_times": ["melt and quench of 2 cells with the learned potential PET-MAD, 64 runs (164 atoms): 2,233 to 5,214 s each on 4 vCPUs (AMD EPYC, Intel Xeon).", "r²SCAN relaxation in VASP, 128 runs (164 atoms): 1,324 to 6,794 s each on 16 vCPUs (AMD EPYC, Intel Xeon).", "HSE06 single point in VASP, 4 runs (164 atoms): 1,535 to 2,508 s each on 16 vCPUs (AMD EPYC)."]}